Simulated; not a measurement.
{"formula": "C6H16Cl6N4O4Re", "space_group": "P-1", "property": "electric field gradients and quadrupole couplings", "method": {"name": "r²SCAN+rVV10", "program": "dft", "known_error": "In our tests on 74 crystals, none a known magnet or with a U, 83 quadrupole couplings lay typically 10% from the measured ones, but small ones can be far off, and in four salts with nearly degenerate d orbitals Fe's Mössbauer splittings were mostly 1.6 to 3 times too large."}, "notes": ["The gradients are for atoms at rest. Vzz is the tensor's principal value of largest size. A coupling is the size of eQVzz/h, for the isotope's tabulated quadrupole moment Q (Stone, IAEA, INDC(NDS)-0833, 2021). A site's number counts its element's sites in the structure's order. The gradients are calculated with harder PAW data than usual, which can change the gradients at elements other than Re by about a tenth.", "Spin–orbit coupling is left out, which can move the gradients at and beside Re. In our tests it moved some heavy elements' by next to nothing, and Bi's in Bi₂Se₃ by over half.", "The gradients are those of the magnetic state, whose order, uneven filling of the orbitals or slight distortion can give a site a gradient or an asymmetry that the structure's symmetry forbids. Where it makes a site's atoms differ, the largest is given. An NQR line leaves out the hyperfine field of that order, which would split it.", "Our tests had no ²H, and no ¹⁴N in a molecule. Where water or a CH₃, NH₃ or NH₄ group turns, a measured coupling is an average, and can be far smaller.", "The remaining notes are on the crystal's structure and ground state.", "Without a U, the gap in r²SCAN+rVV10 of a compound with moments on an open d shell can be several times too narrow.", "With spin–orbit coupling a gap in r²SCAN+rVV10 is usually too narrow, so it needn't be nearer the real one than the gap without.", "The magnetic orders were compared without spin–orbit coupling, which is strong on Re, and can change which is lowest.", "r²SCAN+rVV10 can choose the wrong magnetic order, or give one to a crystal that really has none."], "caution": "Some of these results are doubtful; see the notes after them.", "values": {"sites": {"N1": {"Vzz_1e21_V_per_m2": 3.59, "asymmetry": 0.86, "isotope": "14N", "quadrupole_coupling_size_MHz": 1.77, "highest_NQR_line_MHz": 1.71}, "N2": {"Vzz_1e21_V_per_m2": 3.46, "asymmetry": 0.97, "isotope": "14N", "quadrupole_coupling_size_MHz": 1.71, "highest_NQR_line_MHz": 1.7}, "H1": {"Vzz_1e21_V_per_m2": 2.73, "asymmetry": 0.09, "isotope": "2H", "quadrupole_coupling_size_MHz": 0.189, "highest_NQR_line_MHz": 0.146}, "H2": {"Vzz_1e21_V_per_m2": 3.69, "asymmetry": 0.1, "isotope": "2H", "quadrupole_coupling_size_MHz": 0.255, "highest_NQR_line_MHz": 0.198}, "H3": {"Vzz_1e21_V_per_m2": 3.33, "asymmetry": 0.1, "isotope": "2H", "quadrupole_coupling_size_MHz": 0.23, "highest_NQR_line_MHz": 0.178}, "H4": {"Vzz_1e21_V_per_m2": 3.91, "asymmetry": 0.1, "isotope": "2H", "quadrupole_coupling_size_MHz": 0.271, "highest_NQR_line_MHz": 0.21}, "H5": {"Vzz_1e21_V_per_m2": 2.28, "asymmetry": 0.22, "isotope": "2H", "quadrupole_coupling_size_MHz": 0.157, "highest_NQR_line_MHz": 0.127}, "H6": {"Vzz_1e21_V_per_m2": 2.72, "asymmetry": 0.08, "isotope": "2H", "quadrupole_coupling_size_MHz": 0.188, "highest_NQR_line_MHz": 0.145}, "H7": {"Vzz_1e21_V_per_m2": 2.54, "asymmetry": 0.15, "isotope": "2H", "quadrupole_coupling_size_MHz": 0.176, "highest_NQR_line_MHz": 0.138}, "H8": {"Vzz_1e21_V_per_m2": 3.49, "asymmetry": 0.11, "isotope": "2H", "quadrupole_coupling_size_MHz": 0.241, "highest_NQR_line_MHz": 0.188}, "Re": {"Vzz_1e21_V_per_m2": 5.95, "asymmetry": 0.73, "Vzz_axis": "towards a neighbouring Cl", "isotope": "187Re", "quadrupole_coupling_size_MHz": 279, "highest_NQR_line_MHz": 77.2}, "C1": {"Vzz_1e21_V_per_m2": -3.32, "asymmetry": 0.15}, "C2": {"Vzz_1e21_V_per_m2": -3.46, "asymmetry": 0.19}, "C3": {"Vzz_1e21_V_per_m2": -1.08, "asymmetry": 0.21}, "O1": {"Vzz_1e21_V_per_m2": -12.5, "asymmetry": 0.88, "isotope": "17O", "quadrupole_coupling_size_MHz": 7.71, "highest_NQR_line_MHz": 2.08}, "O2": {"Vzz_1e21_V_per_m2": -13.6, "asymmetry": 0.83, "isotope": "17O", "quadrupole_coupling_size_MHz": 8.41, "highest_NQR_line_MHz": 2.29}, "Cl1": {"Vzz_1e21_V_per_m2": 14.7, "asymmetry": 0.12, "isotope": "35Cl", "quadrupole_coupling_size_MHz": 29.1, "highest_NQR_line_MHz": 14.6}, "Cl2": {"Vzz_1e21_V_per_m2": 14.4, "asymmetry": 0.19, "isotope": "35Cl", "quadrupole_coupling_size_MHz": 28.5, "highest_NQR_line_MHz": 14.3}, "Cl3": {"Vzz_1e21_V_per_m2": 14.5, "asymmetry": 0.09, "isotope": "35Cl", "quadrupole_coupling_size_MHz": 28.7, "highest_NQR_line_MHz": 14.3}}}, "structure": {"cell": {"a": 7.846, "b": 7.964, "c": 8.155, "alpha": 108.5, "beta": 111.93, "gamma": 99.69}, "sites": [["N", "2i", 0.3157, 0.5976, 0.5468], ["N", "2i", 0.4639, 0.6712, 0.3907], ["H", "2i", 0.1409, 0.7762, 0.5265], ["H", "2i", 0.1716, 0.6028, 0.8796], ["H", "2i", 0.271, 0.4456, 0.8574], ["H", "2i", 0.2633, 0.1396, 0.792], ["H", "2i", 0.2879, 0.5593, 0.6475], ["H", "2i", 0.3265, 0.8651, 0.3181], ["H", "2i", 0.4453, 0.3135, 0.6721], ["H", "2i", 0.4749, 0.2753, 0.9407], ["Re", "1a", 0, 0, 0], ["C", "2i", 0.2466, 0.7261, 0.4893], ["C", "2i", 0.3391, 0.7717, 0.3897], ["C", "2i", 0.4485, 0.5643, 0.486], ["O", "2i", 0.2743, 0.5674, 0.8521], ["O", "2i", 0.3609, 0.2524, 0.8221], ["Cl", "2i", 0.0581, 0.0768, 0.3271], ["Cl", "2i", 0.066, 0.3189, 0.0551], ["Cl", "2i", 0.3293, 0.0292, 0.09]], "relaxed_in": "r²SCAN+rVV10", "starting_structure": "a measured one from the Crystallography Open Database"}, "ground_state": {"method": "r²SCAN+rVV10", "program": "dft", "energy_above_hull_meV_per_atom": 139, "magnetic_order": "ferromagnetic", "kind_of_order_is_decided_in_this_method": false}, "notes_on_the_results": {"notes": ["By Löwdin's projections, Re's d orbitals hold 5.27 electrons, and dxy + dx²−y² − (dxz + dyz)/2 − dz² is +0.02, with z along the axis of Vzz. These counts move charge from anions to cations, so they compare only between sites with like neighbours, and to about 0.03 electron. A positive imbalance makes Vzz more positive, but uneven p orbitals, which aren't counted, often outweigh it.", "Where the asymmetry is near 1, Vzz's sign and axis say little.", "The remaining notes are on the crystal's structure and ground state.", "The magnetic order is undecided, since the lowest states are too close to rank with confidence. The spins lie 7.8 Å or more apart and hardly couple, so they would be paramagnetic at all but the lowest temperatures.", "The gap depends on the order: in r²SCAN+rVV10 and on the same k-points, another state, with opposed spins and no net moment, has a gap that is 0.06 eV wider."]}, "run_times": {"this_property": ["r²SCAN+rVV10 single point with electric field gradients (37 atoms, 96 k-points, spin-polarised, 800 eV cutoff): 2.7 min on 16 vCPUs (Intel Xeon).", "r²SCAN+rVV10 single point (37 atoms, 96 k-points, spin-polarised): 39 s on 16 vCPUs (AMD EPYC).", "Together these used 54 vCPU-minutes."]}}